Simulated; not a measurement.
{"formula": "Na2HgIn2Br6", "space_group": "C2/m", "property": "relaxed structure and formation energy", "method": {"name": "r²SCAN+rVV10", "program": "our DFT code"}, "notes": ["A learned potential took the relaxation's first steps, and DFT finished it. No distortion of lower symmetry was looked for, except any that an order of spins or orbitals brings, so the crystal may be unstable against one.", "The values with spin–orbit coupling rest on a further run, with no atom moved. All the others leave it out. In our tests on six compounds, our DFT code and VASP differed by 0.01 eV per atom on average in the coupling's effect on the formation energy.", "The hull is built from a list of measured and predicted phases of these elements, in the same method. Most of those were relaxed by a learned potential and then loosely by DFT, which in a few left the potential's cell as it was.", "A label such as Br1 counts that element's sites, in the structure's order.", "The formation energy is relative to bcc Na, solid Hg, fcc In and solid Br₂.", "Our list of phases has no other structure of this formula, so none was compared.", "The gap of a halide in r²SCAN+rVV10 is typically 25 to 35% too narrow, by our tests."], "values": {"formation_energy_eV_per_atom": -1.078, "energy_above_hull_meV_per_atom": 79, "cohesive_energy_eV_per_atom": 2.64, "band_gap_eV": 2.27, "gap_is_direct": true, "least_direct_gap_eV": 2.27, "density_g_per_cm3": 4.37, "volume_Å3_per_atom": 33.01, "magnetic_order": "none", "formation_energy_with_spin_orbit_eV_per_atom": -1.067, "band_gap_with_spin_orbit_eV": 2.27, "least_direct_gap_with_spin_orbit_eV": 2.27, "dimensions_of_bonding": 3, "is_polar": false, "nearest_neighbours_Å": {"In–Br": 2.59, "Na–Br": 2.89, "Hg–In": 3.64}, "neighbours": {"Na": "6 Br (2 at 2.89, 2 at 3.02 and 2 at 3.05 Å)", "Hg": "2 In at 3.64 Å (180° apart)", "In": "3 Br (2 at 2.59 and 1 at 2.60 Å), 1 In at 2.76 Å and 1 Hg at 3.64 Å [InBr₃, with angles of 99 and 107°]", "Br1": "1 In at 2.60 Å and 2 Na at 3.05 Å", "Br2": "1 In at 2.59 Å and 2 Na at 2.89 and 3.02 Å"}, "shortest_distances_of_other_pairs_Å": {"Na–Na": 3.8, "Na–In": 3.89}, "lowest_mixture_of_other_formulas": [{"formula": "NaBr", "space_group": "Fm-3m", "share_of_atoms": 0.364, "formation_energy_eV_per_atom": -1.8, "structure_is_from": "the Materials Project"}, {"formula": "InBr3", "space_group": "C2/m", "share_of_atoms": 0.303, "formation_energy_eV_per_atom": -1.007, "structure_is_from": "the Materials Project"}, {"formula": "In7Br9", "space_group": "Pa-3", "share_of_atoms": 0.242, "formation_energy_eV_per_atom": -0.812, "structure_is_from": "the Materials Project"}, {"formula": "Hg", "share_of_atoms": 0.091}], "energy_above_that_mixture_meV_per_atom": 79}, "structure": {"cell": {"a": 7.403, "b": 11.319, "c": 8.69, "beta": 94.34}, "sites": [["Na", "4g", 0, 0.2879, 0], ["Hg", "2c", 0, 0, 0.5], ["In", "4i", 0.4431, 0, 0.3452], ["Br", "4i", 0.3054, 0, 0.8489], ["Br", "8j", 0.2376, 0.3153, 0.7536]], "relaxed_in": "r²SCAN+rVV10", "before_relaxation": {"source": "a calculated one from the Alexandria database", "space_group": "C2/m", "cell": {"a": 8.437, "b": 11.708, "c": 8.953, "beta": 99.86}, "sites": [["Na", "4g", 0, 0.2985, 0], ["Hg", "2c", 0, 0, 0.5], ["In", "4i", 0.4452, 0, 0.343], ["Br", "4i", 0.3302, 0, 0.8261], ["Br", "8j", 0.215, 0.3196, 0.7713]]}}, "notes_on_the_results": {"notes": ["Through its 6 Br, Na shares edges with 3 Na and 2 In, and corners with 2 In. Through its 3 Br, In shares edges with 2 Na, and corners with 2 Na. That count leaves out Hg.", "No moments survive from a start with parallel spins.", "The band gap is direct, at the zone-boundary point k = (0, 0, 0.5). Here k is in the reciprocal axes of the conventional cell."], "on_the_method": {"known_error": "On compounds with a large volume per atom in our tests, it missed measured formation enthalpies by 0.06 eV per atom and volumes by 1.7% on average. Its competing phases and elements may have used any of our builds. Put on one zero, their energies agreed within 0.13 meV per atom in nine of ten, but about one magnetic run in fifty ended in another state."}}, "run_times": {"relaxation_and_ground_state": ["The learned potential PET-MAD, first guess at the structure, which DFT may not use (11 atoms): 12 s on 4 vCPUs (AMD EPYC).", "Our DFT code, r²SCAN+rVV10 single point, 2 runs (11 atoms): 10 s (18 k-points) and 20 s (24 k-points, spin-polarised) on 4 vCPUs (Intel Xeon).", "Our DFT code, r²SCAN+rVV10 relaxation, 3 runs (11 atoms): from 11 s (24 k-points, 10 steps) to 14 s (24 k-points, 2 steps) on 16 vCPUs (Intel Xeon), summing to 38 s.", "Our DFT code, r²SCAN+rVV10 single point with band energies (11 atoms, 24 k-points, bands at 76 k-points): 11 s on 16 vCPUs (Intel Xeon).", "Our DFT code, r²SCAN+rVV10 single point with band energies, 2 runs (11 atoms, 24 k-points): 19 s (bands at 17 k-points) and 19 s (bands at 20 k-points) on 4 vCPUs (Intel Xeon).", "Our DFT code, r²SCAN+rVV10+SOC single point with band energies (11 atoms, 18 k-points, bands at 10 k-points): 8 s on 16 vCPUs (Intel Xeon).", "Together these used 21 vCPU-minutes."]}}